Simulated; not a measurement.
{"formula": "CaYMg2", "space_group": "Fm-3m", "property": "Bader charges", "method": {"name": "r²SCAN, with Bader's analysis of the density", "program": "our DFT code", "known_error": "In our tests on over 100 crystals, our DFT code's and VASP's mean charges of an element differed by 0.01 e in the median, and by about 0.3 e at most, in perchlorates, where our DFT code's match a calculation with all the electrons."}, "notes": ["A Bader charge is not an oxidation state: in a salt it's usually smaller, and in an alloy it also counts how the atoms share the space.", "Our own script averages the atoms' charges, and gives any maximum of the density on a bond between two like atoms of a non-metal or metalloid to those atoms.", "Electrons between the atoms, as in an electride, count as an atom's unless the density has a maximum there."], "caution": "The crystal's structure or ground state is in some doubt; see the notes after the results.", "values": {"mean_charges_e": {"Ca": 1.24, "Y": 0.81, "Mg": -1.02}, "mean_basin_volumes_Å3": {"Ca": 16.7, "Y": 27.9, "Mg": 36.2}}, "structure": {"cell": {"a": 7.765}, "sites": [["Ca", "4a", 0, 0, 0], ["Y", "4b", 0.5, 0.5, 0.5], ["Mg", "8c", 0.25, 0.25, 0.25]], "relaxed_in": "r²SCAN", "starting_structure": "a calculated one from the Alexandria database"}, "ground_state": {"method": "r²SCAN", "program": "our DFT code", "energy_above_hull_meV_per_atom": 30, "magnetic_order": "none"}, "notes_on_the_results": {"notes": ["The remaining notes are on the crystal's structure and ground state.", "Another structure of this formula, one from Alexandria in space group P4/mmm, lies 18 meV per atom below the crystal."]}, "run_times": {"this_property": ["Our DFT code, r²SCAN single point with Bader charges (4 atoms, 12×12×12 k-mesh): 11 s on 4 vCPUs (Intel Xeon)."]}}